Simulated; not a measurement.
{"material": "perovskite SrZrO₃ with 1 Sc for Zr and 1 interstitial H in 8 formula units, in the lowest arrangement found, stress-free", "wanted": "its permittivity, soft modes and gap, as a capacitor's dielectric", "series": ["perovskite SrMO₃ with 1 Sc for M and 1 interstitial H in 8 formula units, in the lowest arrangement found, stress-free: M changes", "perovskite AZrO₃ with 1 Sc for Zr and 1 interstitial H in 8 formula units, in the lowest arrangement found, stress-free: A changes", "perovskite SrZrO₃ with 1 M for Zr and 1 interstitial H in 8 formula units, in the lowest arrangement found, stress-free: M changes", "perovskite SrZrO₃ with 1 Sc for Zr in 8 formula units, made neutral, in the lowest arrangement found, stress-free: what makes it neutral changes"], "method": "Plane-wave PAW DFT in VASP 6.6.1 (a patched build, r10), at 0 K and without spin, in a neutral periodic cell, Sr₈Zr₇ScHO₂₄. It has a cutoff of 600 eV, mostly the GW potentials, a correction for Pulay stress, and 8 k-points, moved a quarter of a step off Γ. The learned potential PET-MAD relaxed all 4 distinct arrangements of the added and missing atoms. It then searched for distortions from 37 shaken starts, and PBEsol relaxed its lowest 3 minima and went on from the lowest. Each functional relaxed the atoms and the lattice itself, and went on downhill wherever a vibration at Γ was unstable, alone or with a strain, whose stiffness was taken from the learned potential. So only distortions with this cell's period were tried. Force constants are by central differences: along all 120 directions in PBEsol, and along the soft and polar ones (21 in r²SCAN+rVV10 and 26 in the LDA) in the others, with PBEsol's between the rest. Optical permittivities and Born charges are by perturbation theory, which VASP doesn't have for meta-GGAs. So each permittivity that is labelled r²SCAN+rVV10 has that functional's structure and forces, but PBEsol's optical part and Born charges on that structure. For fields of 1 MV/cm, the atoms are relaxed at fixed strain under the field's forces on their zero-field Born charges, with the symmetry that the field leaves. Gaps are on a finer mesh through Γ. A hybrid's is for the r²SCAN+rVV10 structure, as PBEsol's gap there plus the hybrid's change from it on a coarse mesh. The dielectric-dependent hybrid is PBE0 with its share of exact exchange set to 1 over PBEsol's mean optical permittivity there.", "definitions": "Permittivities are relative and at fixed strain, for one domain with classical ions at 0 K, and have no part from moving walls, hopping defects or carriers. a, b and c are the conventional axes of the ideal perovskite structure, as this cell deforms them. Where it shears them, values along a, b and c are along the three perpendicular directions that lie nearest to them. A mean is a third of the trace. A numerical range is for every force constant being 0.1 eV/Å² stiffer or softer, and a permittivity is given as over a value where a direction that carries a dipole is too flat to resolve. The permittivity between two fields is the change in electric displacement over the change in field, each applied to the relaxed cell. An axis's soft mode is the lowest transverse vibration that gives at least a tenth of the ions' permittivity along it, or else the one that gives most. Where several give about a tenth, a slight change in the forces can change which that is. A negative frequency is an imaginary one. A polar distortion is one that allows a polarisation which the ions on their ideal sites wouldn't, and may be only a dopant's off-centring. Shifts are from the nearest ideal sites, less the anions' mean shift. Their polarisation has no part from the electrons, and includes that of the atoms that move around a dopant or vacancy, which isn't ferroelectricity. Space groups hold within 0.012 Å, and coordinations are Hoppe's effective ones. A cell's framework is the bonds of the cations on Zr's sites, up to 1.3 times each one's mean length. The cell counts as its phase while it keeps most of the ideal framework's bonds, gains few others, and keeps roughly its shape, so it may be tilted, distorted, or rebuilt around a dopant.", "known_errors": ["Against measurements, where the first method is judged by marks that were set beforehand. In these checks alone, a cell with any polar distortion counts as having a 1/ε of 0, since none of the measured crystals is ferroelectric.", "1/ε of zirconates, hafnates, scandates and like perovskites at room temperature, in r²SCAN+rVV10, PBEsol and the LDA: 22 values are off by a mean 10%, 13% and 11%, or with signs −2.5%, −8% and −2.3% (mark 20%). That passes.", "1/ε between undoped oxides or their axes, in r²SCAN+rVV10, PBEsol and the LDA: 20 changes are off by 23%, 24% and 26% of their mean size (mark 50%); the sign is right in 20, 20 and 20 of 20 (mark 80%). That passes. Scored again afterwards, with each polar cell's own permittivity: 20 changes are off by 24%, 26% and 26% of their mean size; the sign is right in 20, 19 and 20 of 20.", "1/ε with doping or alloying, in rutile, perovskites and MgO, where Al in rutile has only a sign, in r²SCAN+rVV10, PBEsol and the LDA: 7 changes are off by 132%, 122% and 136% of their mean size (mark 50%); the sign is right in 8, 5 and 7 of 10 (mark 80%). That misses. Scored again afterwards, with each polar cell's own permittivity: 7 changes are off by 62%, 72% and 63% of their mean size; the sign is right in 8, 6 and 7 of 10.", "The permittivity in a field has no check against measurements for such oxides.", "Undoped oxides' soft modes at room temperature, in r²SCAN+rVV10, PBEsol and the LDA: 11 values are off by a mean 17%, 27% and 15%, or with signs −14%, −27% and −9% (mark 15%). That misses.", "Undoped oxides' lattice constants at room temperature, in r²SCAN+rVV10, PBEsol and the LDA: 12 values are off by a mean 0.2%, 0.3% and 1.2%, or with signs −0.2%, −0.3% and −1.2% (mark 0.5%). That passes.", "Undoped oxides' optical permittivity, which for the first method is PBEsol's on its structure, in r²SCAN+rVV10, PBEsol and the LDA: 7 values are off by a mean 15%, 16% and 15%, or with signs 15%, 16% and 15% (mark 10%). That misses.", "Undoped oxides' gaps, mostly optical ones, in HSE06, the dielectric-dependent hybrid, r²SCAN+rVV10, PBEsol and the LDA: 18 values are off by a mean 8%, 6%, 29%, 42% and 40%, or with signs −2.6%, 3.0%, −29%, −42% and −40% (mark 10%); 11 changes are off by 38%, 20%, 38%, 48% and 43% of their mean size (mark 50%); the sign is right in 10, 11, 10, 9 and 10 of 11 (mark 80%). That passes.", "A ferroelectric cell's permittivity is that of one frozen domain. So a dopant or strain that makes it more polar can lower it here, and yet raise it at room temperature, by bringing the Curie point nearer. No such permittivity has a check against measurements.", "A finer k-mesh moved a soft mode's force constant by up to 0.1 eV/Å² in rutile, anatase and SrTiO₃, which is about 3% of a permittivity of 100, and 30% of one of 1,000. Equivalent axes can differ by as much. Four cases were repeated whole on finer meshes, which moved their gaps by under 1%.", "In the first 63 repeats in Quantum ESPRESSO, with other potentials, PBEsol's 1/ε differed by a median 3%. Soft crystals differed more: KTaO₃'s permittivity was about 330 here and 2,500 there, and BaO's 109 and 75.", "A doped cell is one arrangement, and not an average over them. So the arrangement, and the cell's shape, can decide the sign of a change, and of a trend with the share.", "The learned potential slightly favours polar forms. Of the first 135 cells that were searched again from another seed, two ended lower, by 1 and 4 meV per formula unit. "], "doubts": ["Some of these results are doubtful; see the notes after them."], "static_permittivity_along_a_b_c": {"r²SCAN+rVV10": [34.8, 30.9, 28.9], "PBEsol": [38.8, 33.5, 30.8], "LDA": [33.9, 29.7, 27.5]}, "mean_static_permittivity": {"r²SCAN+rVV10": 31.5, "PBEsol": 34.4, "LDA": 30.4}, "principal_static_permittivities": {"r²SCAN+rVV10": [27.8, 31.3, 35.5], "PBEsol": [29.9, 33.6, 39.6], "LDA": [27.0, 29.5, 34.7]}, "optical_permittivity_along_a_b_c": {"PBEsol on the r²SCAN+rVV10 structure": [4.53, 4.62, 4.62], "PBEsol": [4.54, 4.62, 4.63], "LDA": [4.54, 4.62, 4.63]}, "along a (the most polarisable axis in PBEsol)": {"static_permittivity's_numerical_range": {"r²SCAN+rVV10": [33.7, 36.1], "PBEsol": [37.3, 40.4], "LDA": [32.7, 35.2]}, "permittivity_between_fields_of_±1_MV_per_cm": {"r²SCAN+rVV10": 34.7, "PBEsol": 38.6, "LDA": 34.1}, "polarisation_gained_in_each_field_uC_per_cm2": {"r²SCAN+rVV10": [2.98, 2.98], "PBEsol": [3.32, 3.34], "LDA": [2.93, 2.92]}, "energy_stored_in_each_field_J_per_cm3": {"r²SCAN+rVV10": [1.49, 1.48], "PBEsol": [1.66, 1.66], "LDA": [1.48, 1.46]}}, "soft_mode_along_a_b_c_per_cm": {"r²SCAN+rVV10": [120, 204, 223], "PBEsol": [117, 194, 215], "LDA": [225, 201, 220]}, "its_share_of_the_ions'_permittivity": {"r²SCAN+rVV10": [0.16, 0.13, 0.13], "PBEsol": [0.17, 0.19, 0.1], "LDA": [0.1, 0.12, 0.12]}, "the_cell's_lowest_and_highest_optical_vibration_per_cm": {"PBEsol": [71, 3107]}, "gap_eV": {"r²SCAN+rVV10": 4.24, "PBEsol": 3.71, "LDA": 3.72, "HSE06": 5.32, "dielectric-dependent hybrid": 5.78}, "dielectric-dependent_hybrid's_share_of_exact_exchange": 0.218, "space_group": {"r²SCAN+rVV10": "P1, with a polar distortion", "PBEsol": "P1, with a polar distortion", "LDA": "P1, with a polar distortion"}, "a_b_c_A": {"r²SCAN+rVV10": [4.112, 4.105, 4.088], "PBEsol": [4.1, 4.096, 4.078], "LDA": [4.062, 4.061, 4.043]}, "angles_deg": {"r²SCAN+rVV10": [89.4, 90.3, 90.1], "PBEsol": [89.3, 90.4, 90.1], "LDA": [89.2, 90.4, 90.1]}, "volume_per_formula_unit_A3": {"r²SCAN+rVV10": 69.01, "PBEsol": 68.47, "LDA": 66.69}, "mean_polar_shift_of_Zr_along_a_b_c_A": {"r²SCAN+rVV10": [0.02, 0.004, 0.007], "PBEsol": [0.018, 0.004, 0.008], "LDA": [0.016, 0.004, 0.009]}, "polarisation_of_the_ions'_shifts_by_formal_charges_uC_per_cm2": {"r²SCAN+rVV10": 1.8, "PBEsol": 2.1, "LDA": 2.3}, "mean_angle_at_the_anions_that_join_octahedra_deg": {"r²SCAN+rVV10": 155.2, "PBEsol": 154.6, "LDA": 153.8}, "what_explains_them_in_r²SCAN+rVV10": {"by_element": {"Sr": {"mean_bond_A": 2.664, "shortest_bond_A": 2.477, "coordination": 7.7, "largest_shift_A": 0.29, "mean_PBEsol_born_charge_along_a_b_c_e": [2.46, 2.49, 2.51]}, "Zr": {"mean_bond_A": 2.098, "shortest_bond_A": 1.987, "coordination": 6.0, "largest_shift_A": 0.13, "mean_PBEsol_born_charge_along_a_b_c_e": [5.77, 5.89, 5.86]}, "Sc": {"mean_bond_A": 2.096, "shortest_bond_A": 2.007, "coordination": 5.8, "largest_shift_A": 0.15, "mean_PBEsol_born_charge_along_a_b_c_e": [3.87, 4.58, 4.48]}, "O": {"largest_shift_A": 0.54, "mean_PBEsol_born_charge_along_a_b_c_e": [-2.7, -2.75, -2.76]}, "H": {"mean_bond_A": 0.98, "shortest_bond_A": 0.98, "coordination": 1.0, "largest_shift_A": 0.53, "mean_PBEsol_born_charge_along_a_b_c_e": [0.76, 0.31, 0.78]}}, "framework's_bonds": {"ideal": 48, "lost": 0, "new": 0}, "valence_edge": {"over_the_mean_potential_at_the_oxygen_cores_eV": 121.63, "elements'_shares": {"O": 0.94}}, "conduction_edge": {"over_the_mean_potential_at_the_oxygen_cores_eV": 125.87, "elements'_shares": {"Zr": 0.85, "O": 0.07, "Sr": 0.07}}}, "changes": {"from": "perovskite SrZrO₃, stress-free", "1000 over the mean static permittivity": {"r²SCAN+rVV10": 2.6, "PBEsol": 2.3, "LDA": 2.4, "methods_agree_on_the_sign": "yes"}, "the permittivity between fields of ±1 MV/cm along the most polarisable axis": {"r²SCAN+rVV10": -1.2, "PBEsol": -0.8, "LDA": -1.0, "methods_agree_on_the_sign": "too close to tell"}, "the gap, in eV": {"r²SCAN+rVV10": -0.06, "PBEsol": -0.05, "LDA": -0.08, "HSE06": -0.03, "dielectric-dependent hybrid": 0.01, "methods_agree_on_the_sign": "too close to tell"}}, "r²SCAN+rVV10_structure": {"cell_A": [[8.225, -0.004, -0.02], [-0.004, 8.21, 0.043], [-0.02, 0.043, 8.176]], "fractional_positions": {"Sr": "0.0048 0.0195 0.0133; 0.0065 0.0094 0.5203; 0.0033 0.5111 0.0196; 0.0045 0.5265 0.5088; 0.4970 0.9823 0.9876; 0.5010 0.9790 0.4713; 0.4953 0.4888 0.9745; 0.4949 0.4856 0.4893", "Zr": "0.2528 0.2503 0.2536; 0.2510 0.7495 0.2478; 0.2500 0.7530 0.7499; 0.7492 0.2507 0.2520; 0.7655 0.2544 0.7472; 0.7511 0.7492 0.2471; 0.7507 0.7522 0.7494", "Sc": "0.2330 0.2554 0.7535", "O": "0.2099 0.2837 0.0023; 0.0006 0.2052 0.2823; 0.2901 0.9998 0.2166; 0.3070 0.2178 0.5041; 0.9985 0.2835 0.6907; 0.2065 0.0011 0.7835; 0.2926 0.7177 0.0003; 0.0011 0.7762 0.2020; 0.2130 0.5005 0.2857; 0.2121 0.7844 0.4979; 0.9992 0.7046 0.7782; 0.2884 0.5029 0.7187; 0.7879 0.2854 0.9972; 0.5015 0.2964 0.2146; 0.7112 0.0004 0.2133; 0.6990 0.2158 0.5015; 0.4989 0.2195 0.7857; 0.7926 0.0029 0.7841; 0.7081 0.7150 0.9987; 0.5013 0.7219 0.2942; 0.7919 0.4998 0.2844; 0.7906 0.7866 0.4983; 0.5010 0.7995 0.7207; 0.7084 0.5008 0.7147", "H": "0.4780 0.2116 0.6679"}}, "notes_on_the_results": {"doubts": ["In r²SCAN+rVV10, PBEsol and the LDA the cell is polar, so its permittivity may be a frozen ferroelectric's, and far from that at room temperature."]}, "run_times": ["a search with the learned potential PET-MAD (41 atoms): 211 s on 16 vCPUs (AMD EPYC).", "PBEsol relaxation in VASP, 4 runs (41 atoms): 318 to 422 s each on 32 vCPUs (AMD EPYC, Intel Xeon).", "PBEsol forces on displaced atoms in VASP, 15 runs (41 atoms): 1,132 to 2,090 s each on 32 vCPUs (AMD EPYC, Intel Xeon).", "r²SCAN+rVV10 relaxation in VASP (41 atoms): 1,270 s on 32 vCPUs (Intel Xeon).", "PBEsol permittivity and Born charges by perturbation theory in VASP, 2 runs (41 atoms): 1,419 to 1,887 s each on 32 vCPUs (AMD EPYC).", "r²SCAN+rVV10 forces on displaced atoms in VASP, 9 runs (41 atoms): 711 to 1,576 s each on 32 vCPUs (AMD EPYC, Intel Xeon).", "r²SCAN+rVV10 relaxation under constant forces in VASP, 2 runs (41 atoms): 1,198 to 1,326 s each on 32 vCPUs (AMD EPYC).", "r²SCAN+rVV10 levels on a fine mesh in VASP (41 atoms): 1,090 s on 32 vCPUs (AMD EPYC).", "PBEsol relaxation under constant forces in VASP, 2 runs (41 atoms): 252 to 311 s each on 32 vCPUs (Intel Xeon).", "PBEsol levels on a fine mesh in VASP, 2 runs (41 atoms): 525 to 1,040 s each on 32 vCPUs (Intel Xeon).", "LDA relaxation in VASP (41 atoms): 883 s on 32 vCPUs (AMD EPYC).", "LDA forces on displaced atoms in VASP, 7 runs (41 atoms): 301 to 1,520 s each on 32 vCPUs (AMD EPYC).", "LDA permittivity and Born charges by perturbation theory in VASP (41 atoms): 2,057 s on 32 vCPUs (Intel Xeon).", "LDA relaxation under constant forces in VASP, 2 runs (41 atoms): 338 to 398 s each on 32 vCPUs (AMD EPYC).", "LDA levels on a fine mesh in VASP (41 atoms): 639 s on 32 vCPUs (AMD EPYC).", "HSE06 single point in VASP (41 atoms): 1,308 s on 32 vCPUs (Intel Xeon).", "dielectric-dependent hybrid single point in VASP (41 atoms): 1,195 s on 32 vCPUs (AMD EPYC)."]}